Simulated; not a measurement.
{"formula": "Pd6AuBi2", "space_group": "C2/m", "property": "orbital make-up of the electronic states", "method": {"name": "r²SCAN, with Löwdin's projections of the states", "program": "our DFT code", "known_error": "In our tests on 61 crystals, our DFT code and VASP agreed within 0.05 eV on a centre and 1 point on a share nine times in ten, but another choice of orbitals often changes a share by 10 to 60% of itself, and typically moves a centre by 0.1 eV, or by 0.3 for an early metal's d and 0.7 for a metal's p."}, "notes": ["Our DFT code projects the states on free atoms' orbitals, made orthogonal by Löwdin's method, and our own script averages over energy, so counts and shares are approximate.", "A shell's centre is the mean energy of the middle 80% of its filled states, over all its element's atoms, and its marks are the means around their 10% and 90% points. Its count includes its share of the bonds, so a formally empty shell has one too.", "Energies are from the Fermi level, and states are counted down to −12 eV, or −17 for Bi 6s and Bi 6p. A shell may have gaps between its marks, so its centre is a mean and needn't be a level. Weight in a distant band can pull a mark far out, and the centre too.", "Densities of states are of both spins, and are converged to about 5%, except beside narrow peaks and in dips. Those at the Fermi level are averaged over about 0.1 eV, so beside a steep edge they take in its tail.", "The rest of the states lies in shells that aren't named, such as most elements' outer s, or in no orbital, as between the atoms. Most metals' empty p shells aren't projected on, so their neighbours' counts and shares take in part of that weight.", "These states are calculated without spin–orbit coupling, which would split Au 5d and Bi 6p."], "values": {"filled_shells": {"Pd 4d": {"electrons_per_atom": 9.4, "centre_eV": -2.57, "lower_mark_eV": -4.6, "upper_mark_eV": -1.0}, "Au 5d": {"electrons_per_atom": 9.7, "centre_eV": -4.3, "lower_mark_eV": -5.4, "upper_mark_eV": -2.0}, "Bi 6s": {"electrons_per_atom": 1.8, "centre_eV": -11.14, "lower_mark_eV": -12.2, "upper_mark_eV": -2.3}, "Bi 6p": {"electrons_per_atom": 3.0, "centre_eV": -4.21, "lower_mark_eV": -6.2, "upper_mark_eV": -0.9}}, "states_at_the_fermi_level_per_eV_per_atom": 0.37, "mean_states_per_eV_per_atom_in_ranges_from_the_fermi_level": {"−1.5 to 0 eV": 1.08, "−0.3 to 0 eV": 0.4, "0 to 0.3 eV": 0.35, "0 to 1.5 eV": 0.35}, "shares_at_the_fermi_level_percent": {"Pd 4d": 52, "Bi 6p": 23, "Bi 6s": 4, "Au 5d": 3, "the rest": 19}, "states_at_the_fermi_level_per_eV_per_atom_of_its_element": {"Pd 4d": 0.29, "Au 5d": 0.084, "Bi 6s": 0.062, "Bi 6p": 0.38}}, "structure": {"cell": {"a": 8.815, "b": 4.277, "c": 8.56, "beta": 103}, "sites": [["Pd", "4i", 0.0084, 0, 0.3358], ["Pd", "4i", 0.3398, 0, 0.103], ["Pd", "4i", 0.3421, 0, 0.4428], ["Au", "2a", 0, 0, 0], ["Bi", "4i", 0.3153, 0, 0.7568]], "relaxed_in": "r²SCAN", "starting_structure": "a calculated one from the Alexandria database"}, "ground_state": {"method": "r²SCAN", "program": "our DFT code", "energy_above_hull_meV_per_atom": 22, "magnetic_order": "none"}, "notes_on_the_results": {"notes": ["Within 1.5 eV of the Fermi level the density of states, per eV and atom and averaged over about 0.1 eV, is highest (2.10) at the lower end of that range. Within 1.5 eV of the Fermi level it is lowest (0.27) at the upper end of that range."]}, "run_times": {"this_property": ["Our DFT code, r²SCAN single point with density of states (9 atoms, 405 k-points, 2,312-point k-mesh for the density of states): 40 s on 16 vCPUs (AMD EPYC)."]}}